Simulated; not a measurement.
{"formula": "V2O5", "space_group": "Pnma", "property": "Bader charges", "method": {"name": "r²SCAN, with Bader's analysis of the density", "program": "our DFT code", "known_error": "In our tests on over 100 crystals, our DFT code's and VASP's mean charges of an element differed by 0.01 e in the median, and by about 0.3 e at most, in perchlorates, where our DFT code's match a calculation with all the electrons."}, "notes": ["Sites are numbered by element in the order of the structure's list, and are given only where an element's atoms differ by 0.05 e or more.", "A Bader charge is not an oxidation state: in a salt it's usually smaller, and in an alloy it also counts how the atoms share the space.", "Our own script averages the atoms' charges, and gives any maximum of the density on a bond between two like atoms of a non-metal or metalloid to those atoms.", "The remaining notes are on the crystal's structure and ground state.", "A crystal with this formula and space group has been made, but this one began from another, predicted structure, and needn't have the same arrangement of atoms.", "The gap in r²SCAN is typically 20 to 30% too narrow, by our tests."], "caution": "The crystal's structure or ground state is in some doubt; see the notes after the results.", "values": {"mean_charges_e": {"V": 2.33, "O": -0.93}, "charges_of_unlike_sites_e": {"O1": -0.71, "O2": -0.97, "O3": -1.0, "O4": -0.98}, "mean_basin_volumes_Å3": {"V": 7.2, "O": 16.4}}, "structure": {"cell": {"a": 7.952, "b": 6.455, "c": 7.514}, "sites": [["V", "4c", 0.1193, 0.25, 0.1185], ["V", "4c", 0.3257, 0.25, 0.7349], ["O", "4c", 0.1394, 0.25, 0.6637], ["O", "4c", 0.2889, 0.25, 0.9782], ["O", "4c", 0.4464, 0.25, 0.5112], ["O", "8d", 0.1229, 0.0314, 0.2475]], "relaxed_in": "r²SCAN", "starting_structure": "a calculated one from the Materials Project"}, "ground_state": {"method": "r²SCAN", "program": "our DFT code", "energy_above_hull_meV_per_atom": 19, "magnetic_order": "none"}, "notes_on_the_results": {"notes": ["The remaining notes are on the crystal's structure and ground state.", "The crystal lies 19 meV per atom above another structure of this formula, one from our own calculations in space group P4/n.", "Another structure of this formula, a measured one (COD 2020756) in space group Pmmn, lies 7 meV per atom below the crystal."]}, "run_times": {"this_property": ["Our DFT code, r²SCAN single point with Bader charges (28 atoms, 120 k-points): 19 s on 16 vCPUs (AMD EPYC)."]}}